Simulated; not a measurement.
{"series": "W in place of Pt at the dislocations of Pt", "what_changes": "the dislocation", "about": "These values are gathered from the members' own records, and the series may have further members that aren't given here. A pair of members is compared in the methods that have both. The methods disagree on it if two put it in opposite orders, each by more than any stated margin, and it's otherwise too close to tell if one is within that margin. Signs are counted likewise. A percentage is null where the mean size is within the margin. Agreement between methods doesn't show that they're right.", "quantities": [{"quantity": "the binding energy at the best place found, in eV (positive for attraction)", "methods_and_checks": ["Plane-wave PAW DFT, on periodic arrays of dislocations 1 to 4 nm apart. PBEsol relaxed the structures, or RPBE those of Fe, Co and Ni, and the other methods are single points. This kind of calculation narrowly missed its check against measurements. r²SCAN gave 9 of 13 bindings within a factor of 1.5 (median error 18%), while H in Al, N in Fe, O in Ta and Ag in Al were 36 to 70% too weak. Differences between like cases had 13 of 16 signs right, but a median error of 53%, where 50% was allowed. That covers only the hosts Al, Fe, Ni, Cu, Ag, Ta and W."], "members": [{"member": "1/2⟨110⟩ edge dislocation", "note": "Its record lists doubts.", "PBEsol": -0.04, "r²SCAN": -0.05, "RPBE": -0.05}, {"member": "1/2⟨110⟩ 60° dislocation", "note": "Its record lists doubts.", "PBEsol": 0.01, "r²SCAN": -0.01, "RPBE": -0.01}], "agreement": {"margin": 0.03, "all methods": {"on_each_member's_sign": {"agree": 1, "disagree": 0, "too_close_to_tell": 1}, "on_each_pair's_order": {"agree": 1, "disagree": 0}}, "r²SCAN against PBEsol": {"on_each_member's_sign": {"agree": 1, "disagree": 0, "too_close_to_tell": 1}, "on_each_pair's_order": {"agree": 1, "disagree": 0}, "mean_difference": -0.015, "mean_absolute_difference_as_percent_of_the_mean_size": null, "mean_absolute_difference_in_changes_between_members_as_percent_of_their_mean_size": 20.0}, "RPBE against PBEsol": {"on_each_member's_sign": {"agree": 1, "disagree": 0, "too_close_to_tell": 1}, "on_each_pair's_order": {"agree": 1, "disagree": 0}, "mean_difference": -0.015, "mean_absolute_difference_as_percent_of_the_mean_size": null, "mean_absolute_difference_in_changes_between_members_as_percent_of_their_mean_size": 20.0}}}]}